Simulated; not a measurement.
{"material": "amorphous SiO₂/largely crystalline HfO₂ with an oxide layer of 50% Pb and 50% Sr", "family": "dipole layers between amorphous silica and largely crystalline hafnia", "design": {"dopant": "Sr", "codopant": "Pb", "share": 50}, "added_cations_1e14_per_cm2": {"Pb": 3.63, "Sr": 3.63}, "method": "Learned potentials made this structure. NEP89 quenched the two films, and PET-MAD relaxed them, and then, with every mass set to 25 u, melted the middle of the stack at 5000 K, held it at 3200 K for 4.5 ps, cooled it to 1400 K in 9 ps and then to 100 K, and relaxed it. r²SCAN at 500 eV (PAW, Γ point, dipole correction) then relaxed it for up to 12 steps, towards 0.12 eV/Å. Atoms tagged 0 stayed where the potentials put them, and those tagged 2 moved as one body. The undoped stacks' and crystalline oxides' values were calculated beforehand in the DFT code, with the same PAW files. A threshold shift is the vacuum step of a blank, which is the same stack with a layer of HfO₂, less this stack's.", "check_against_measurements": "This method missed its check: for six elements, differences between mean shifts were 0.32 V off, where 0.25 was allowed and predicting no change gives 0.44. That supports a large change's direction, and not its size. The other quantities are unchecked. No measured shift was compared for Pb. Measured with Sr alone, in other stacks: the most negative of five caps of unknown dose (Kirsch et al., Applied Physics Letters, 2008), whose shifts were 0.25 to 0.6 V in size (Sivasubramani et al., VLSI Symposium 2007).", "limits": "There is no silicon channel, gate metal or fixed charge, and the layer was put at the interface by hand. The potentials have no explicit long-range electrostatics. PET-MAD's energies favour large dipoles more than r²SCAN's do, so it probably exaggerates differences between layers. The slab's free faces can set its gap. The melt's height is fixed by an assumed volume for each oxide, which the added thickness mostly repeats.", "note": "This is one small glass. Its step scatters from glass to glass by 0.6 to 1.2 V, depending on the layer, so only the mean of many is a prediction. A state's shares are as the DFT code divides it among the atoms, and another division would give other shares.", "zero_of_the_shifts": "The blank only adds HfO₂ to HfO₂, which should shift nothing, yet its vacuum step lies 0.26 ± 0.05 V from that of the stack with no layer, for an unknown cause. So the zero of these shifts is unsure by about that much, and those from the blank were mostly more negative than the measured ones.", "threshold_shift_of_all_cells_V": {"mean": -1.064, "standard_error": 0.081, "cells": 126, "mean_from_the_stack_with_no_layer": -0.791}, "r2SCAN": {"vacuum_step_hafnia_less_silica_eV": -0.902, "slab_gap_eV": 3.844, "highest_filled_state_shares": {"O": 0.74, "Si": 0.02, "Hf": 0.02, "Sr": 0.01, "Pb": 0.21}, "lowest_empty_state_shares": {"O": 0.4, "Si": 0.0, "Hf": 0.06, "Sr": 0.05, "Pb": 0.49}, "threshold_shift_V": 0.128, "largest_force_left_eV_per_angstrom": 0.111, "dopants": {"Pb": {"effective_coordination_number": 3.72, "oxygen_bond_angstrom": 2.353, "share_of_its_oxygens_on_Si": 0.5, "share_of_its_oxygens_on_Hf": 0.57}, "Sr": {"effective_coordination_number": 4.08, "oxygen_bond_angstrom": 2.462, "share_of_its_oxygens_on_Si": 0.57, "share_of_its_oxygens_on_Hf": 0.5}}, "Si_O_Si_bridges": 42, "oxygens_on_one_Si": 12, "O_O_bonds": 0}, "structure_from_the_learned_potentials": {"cell_angstrom": [10.5, 10.5, 29.0], "elements": "O O O O O O Si O O O O Si O Si O O O O O O Si Si O O O Si O O Si Si O O Si O O O Si Si O O O Si O Si O Si O O O O O Si Si Si O O Si Si O Si O Si O Si O O O Si O O O Si O O O Hf O O O Hf Hf Hf O O O Hf Hf O O O O O O O O O O O Hf O O Hf O Hf O Hf O O Hf Hf O O Hf O O Hf Hf Hf O O O O O Hf Hf Hf O O O O O O Hf O O O Hf Hf O O Hf Hf O O Sr Pb O Sr Pb Pb O O Pb O O O Sr O O Sr", "tags": "1000110101101101010001000110101111010011010010111001100011011011001000101211222212112122121222211111122121122121211221122221211112122112111222121111111111111111", "positions_angstrom": [[1.245, 7.23, 12.115], [0.661, 9.747, 8.017], [6.392, 0.08, 5.752], [7.056, 6.276, 7.641], [9.25, 1.368, 11.759], [6.63, 4.353, 9.508], [3.548, 4.322, 8.263], [1.152, 1.349, 12.827], [1.014, 5.761, 5.394], [1.92, 8.967, 10.269], [2.851, 8.477, 15.528], [2.032, 4.522, 5.693], [4.55, 6.833, 11.454], [6.572, 9.32, 9.789], [0.21, 8.219, 5.898], [8.694, 2.099, 9.303], [8.786, 9.761, 6.741], [3.632, 5.393, 9.455], [6.623, 9.384, 8.166], [3.448, 2.837, 8.911], [7.683, 5.137, 8.572], [2.452, 9.659, 16.501], [4.848, 4.446, 7.294], [6.923, 8.059, 5.816], [3.56, 4.6, 5.041], [10.186, 6.368, 9.375], [4.931, 4.13, 11.414], [0.083, 6.417, 7.805], [1.605, 10.182, 9.254], [8.781, 2.547, 7.766], [5.094, 9.443, 10.543], [2.652, 5.017, 11.908], [10.167, 3.849, 16.303], [2.423, 9.294, 18.146], [0.452, 0.403, 5.638], [8.79, 3.887, 15.487], [10.4, 6.648, 6.195], [6.131, 1.59, 6.319], [0.7, 5.446, 10.252], [5.662, 8.594, 13.095], [1.228, 3.154, 5.244], [1.125, 5.582, 11.824], [7.602, 1.926, 6.878], [0.953, 1.858, 6.205], [10.139, 7.829, 10.084], [5.069, 4.354, 5.687], [8.72, 5.8, 9.591], [7.583, 10.468, 10.299], [6.826, 2.335, 11.186], [2.431, 1.623, 6.814], [10.278, 2.245, 7.259], [0.253, 0.723, 11.669], [8.059, 1.453, 10.637], [3.51, 1.493, 8.006], [5.62, 2.829, 5.367], [5.017, 1.381, 7.472], [5.506, 8.157, 11.581], [6.546, 3.966, 11.11], [8.871, 6.285, 5.709], [3.979, 5.392, 11.042], [0.847, 0.825, 10.149], [7.275, 6.494, 6.05], [7.386, 4.796, 12.117], [0.693, 8.402, 11.164], [2.263, 4.556, 7.305], [8.531, 4.134, 7.634], [6.882, 7.926, 10.623], [10.399, 9.663, 6.571], [6.222, 5.468, 5.295], [3.064, 0.186, 8.816], [0.044, 9.616, 12.014], [7.186, 9.444, 6.631], [0.482, 3.893, 20.083], [4.051, 10.142, 23.947], [5.862, 1.418, 18.242], [9.228, 7.887, 19.829], [9.287, 2.496, 21.945], [7.547, 7.702, 23.901], [7.553, 10.145, 23.95], [5.798, 3.743, 23.529], [5.937, 2.611, 19.888], [7.549, 1.085, 22.424], [0.539, 1.365, 20.255], [9.4, 9.224, 18.163], [4.048, 2.449, 23.897], [0.533, 0.096, 18.571], [4.053, 6.33, 22.424], [9.3, 10.466, 22.136], [7.587, 1.284, 20.27], [4.047, 4.893, 23.955], [4.195, 1.679, 14.139], [2.293, 2.489, 21.944], [0.553, 4.889, 23.959], [9.295, 7.743, 21.944], [5.802, 10.466, 22.132], [9.303, 1.241, 18.291], [10.058, 7.841, 15.012], [7.783, 9.918, 16.297], [2.271, 2.75, 19.834], [7.54, 6.684, 20.293], [9.701, 3.834, 17.94], [5.802, 8.995, 23.522], [5.796, 2.493, 21.941], [3.874, 5.395, 18.479], [7.548, 4.894, 23.959], [9.291, 2.688, 19.764], [4.339, 4.883, 16.589], [0.543, 2.447, 23.9], [9.297, 3.744, 23.534], [5.832, 7.905, 19.773], [5.801, 5.214, 22.14], [4.054, 9.105, 20.062], [7.55, 6.333, 22.429], [4.003, 6.569, 20.288], [9.318, 6.689, 18.105], [2.304, 8.992, 23.522], [0.554, 6.327, 22.427], [7.543, 10.5, 18.354], [3.724, 0.208, 16.555], [2.309, 7.738, 21.937], [7.542, 2.451, 23.902], [4.057, 7.7, 23.895], [9.301, 5.217, 22.147], [2.32, 7.986, 19.855], [4.05, 1.08, 22.422], [0.57, 5.357, 18.583], [0.497, 6.605, 20.26], [7.565, 9.139, 19.863], [4.091, 1.353, 20.299], [0.558, 7.698, 23.894], [5.505, 6.676, 18.174], [2.301, 5.211, 22.137], [9.301, 8.996, 23.527], [2.23, 6.644, 18.31], [4.301, 3.806, 19.644], [0.551, 10.138, 23.953], [8.826, 8.133, 16.451], [4.162, 0.097, 18.654], [7.541, 3.764, 19.62], [2.298, 10.463, 22.133], [0.549, 1.079, 22.427], [2.299, 3.743, 23.53], [2.206, 4.097, 18.282], [5.802, 7.742, 21.937], [10.08, 0.967, 14.772], [5.1, 6.872, 15.809], [7.441, 6.862, 15.857], [5.43, 10.239, 14.808], [7.522, 5.037, 17.529], [1.458, 6.663, 14.79], [2.303, 1.354, 18.417], [5.75, 9.367, 18.192], [3.461, 1.856, 12.196], [0.229, 5.043, 12.995], [0.663, 2.674, 15.901], [0.466, 5.286, 16.422], [8.579, 5.677, 13.81], [0.598, 9.136, 19.983], [0.968, 10.328, 16.429], [3.081, 2.676, 16.114]]}, "structure_after_r2SCAN": {"cell_angstrom": [10.5, 10.5, 29.0], "elements": "O O O O O O Si O O O O Si O Si O O O O O O Si Si O O O Si O O Si Si O O Si O O O Si Si O O O Si O Si O Si O O O O O Si Si Si O O Si Si O Si O Si O Si O O O Si O O O Si O O O Hf O O O Hf Hf Hf O O O Hf Hf O O O O O O O O O O O Hf O O Hf O Hf O Hf O O Hf Hf O O Hf O O Hf Hf Hf O O O O O Hf Hf Hf O O O O O O Hf O O O Hf Hf O O Hf Hf O O Sr Pb O Sr Pb Pb O O Pb O O O Sr O O Sr", "tags": "1000110101101101010001000110101111010011010010111001100011011011001000101211222212112122121222211111122121122121211221122221211112122112111222121111111111111111", "positions_angstrom": [[1.211, 7.184, 12.098], [0.661, 9.747, 8.017], [6.392, 0.08, 5.752], [7.056, 6.276, 7.641], [9.287, 1.362, 11.756], [6.634, 4.336, 9.495], [3.548, 4.322, 8.263], [1.238, 1.257, 12.8], [1.014, 5.761, 5.394], [1.921, 8.949, 10.268], [3.017, 8.256, 15.386], [2.032, 4.522, 5.693], [4.656, 6.778, 11.429], [6.618, 9.302, 9.784], [0.21, 8.219, 5.898], [8.713, 2.094, 9.3], [8.786, 9.761, 6.741], [3.654, 5.403, 9.439], [6.623, 9.384, 8.166], [3.448, 2.837, 8.911], [7.683, 5.137, 8.572], [2.684, 9.428, 16.386], [4.848, 4.446, 7.294], [6.923, 8.059, 5.816], [3.56, 4.6, 5.041], [10.191, 6.347, 9.367], [4.928, 4.063, 11.375], [0.083, 6.417, 7.805], [1.61, 10.166, 9.252], [8.781, 2.547, 7.766], [5.165, 9.395, 10.583], [2.696, 5.044, 11.879], [10.347, 3.633, 16.185], [2.683, 9.042, 18.021], [0.452, 0.403, 5.638], [8.946, 3.752, 15.418], [10.4, 6.648, 6.195], [6.131, 1.59, 6.319], [0.724, 5.418, 10.204], [5.862, 8.485, 13.069], [1.228, 3.154, 5.244], [1.153, 5.538, 11.772], [7.602, 1.926, 6.878], [0.953, 1.858, 6.205], [10.14, 7.808, 10.071], [5.069, 4.354, 5.687], [8.727, 5.781, 9.593], [7.626, 10.449, 10.305], [6.858, 2.311, 11.179], [2.431, 1.623, 6.814], [10.278, 2.245, 7.259], [0.284, 0.7, 11.66], [8.099, 1.44, 10.634], [3.51, 1.493, 8.006], [5.62, 2.829, 5.367], [5.017, 1.381, 7.472], [5.63, 8.078, 11.562], [6.546, 3.932, 11.091], [8.871, 6.285, 5.709], [4.026, 5.364, 11.019], [0.848, 0.809, 10.133], [7.275, 6.494, 6.05], [7.348, 4.793, 12.102], [0.69, 8.374, 11.156], [2.263, 4.556, 7.305], [8.531, 4.134, 7.634], [6.966, 7.888, 10.552], [10.399, 9.663, 6.571], [6.222, 5.468, 5.295], [3.064, 0.186, 8.816], [0.036, 9.591, 11.997], [7.186, 9.444, 6.631], [0.738, 3.643, 19.966], [4.306, 9.884, 23.821], [6.117, 1.168, 18.119], [9.48, 7.629, 19.714], [9.543, 2.238, 21.82], [7.803, 7.444, 23.776], [7.809, 9.887, 23.824], [6.054, 3.485, 23.404], [6.19, 2.364, 19.767], [7.805, 0.827, 22.299], [0.795, 1.115, 20.136], [9.642, 8.993, 18.081], [4.304, 2.191, 23.771], [0.784, -0.154, 18.473], [4.309, 6.072, 22.298], [9.556, 10.208, 22.01], [7.836, 1.017, 20.139], [4.303, 4.635, 23.829], [4.322, 1.484, 14.014], [2.549, 2.231, 21.819], [0.809, 4.631, 23.834], [9.551, 7.485, 21.818], [6.058, 10.208, 22.007], [9.565, 1.008, 18.171], [10.282, 7.642, 14.938], [8.094, 9.745, 16.168], [2.532, 2.494, 19.711], [7.793, 6.426, 20.159], [9.926, 3.602, 17.832], [6.058, 8.737, 23.396], [6.052, 2.235, 21.816], [4.119, 5.149, 18.342], [7.804, 4.636, 23.833], [9.55, 2.449, 19.644], [4.569, 4.676, 16.445], [0.799, 2.189, 23.774], [9.553, 3.486, 23.408], [6.086, 7.66, 19.65], [6.057, 4.956, 22.014], [4.309, 8.859, 19.932], [7.806, 6.075, 22.304], [4.249, 6.308, 20.16], [9.563, 6.453, 17.976], [2.56, 8.734, 23.397], [0.81, 6.069, 22.301], [7.803, 10.272, 18.273], [3.964, -0.035, 16.43], [2.565, 7.48, 21.812], [7.798, 2.193, 23.777], [4.313, 7.442, 23.769], [9.557, 4.959, 22.022], [2.579, 7.73, 19.727], [4.306, 0.822, 22.296], [0.822, 5.101, 18.463], [0.746, 6.35, 20.133], [7.816, 8.884, 19.76], [4.349, 1.1, 20.173], [0.814, 7.44, 23.768], [5.739, 6.451, 18.049], [2.557, 4.953, 22.011], [9.557, 8.738, 23.402], [2.477, 6.396, 18.175], [4.569, 3.554, 19.494], [0.807, 9.88, 23.827], [9.058, 7.91, 16.368], [4.425, -0.152, 18.526], [7.796, 3.505, 19.531], [2.554, 10.205, 22.008], [0.805, 0.821, 22.301], [2.555, 3.485, 23.404], [2.459, 3.845, 18.163], [6.058, 7.484, 21.812], [10.184, 0.642, 14.79], [5.319, 6.698, 15.706], [7.649, 6.676, 15.777], [5.729, 10.16, 14.736], [7.742, 4.823, 17.441], [1.67, 6.445, 14.705], [2.56, 1.108, 18.302], [6.023, 9.12, 18.067], [3.542, 1.665, 12.105], [0.307, 4.901, 12.926], [0.793, 2.428, 15.763], [0.708, 5.034, 16.317], [8.7, 5.534, 13.745], [0.87, 8.884, 19.872], [1.21, 10.116, 16.344], [3.215, 2.475, 15.978]]}, "run_times": ["melt and quench of 2 cells with the learned potential PET-MAD, 64 runs (160 atoms): 3,573 to 6,079 s each on 4 vCPUs (AMD EPYC, Intel Xeon).", "r²SCAN relaxation, 128 runs (160 atoms): 104 to 586 s each on 16 vCPUs (AMD EPYC, Intel Xeon).", "HSE06 single point, 4 runs (160 atoms): 405 to 635 s each on 16 vCPUs (AMD EPYC)."]}